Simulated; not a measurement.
{"formula": "Ca5FePb3", "space_group": "P6_3/mcm", "property": "magnetic moments under pressure", "method": {"name": "r²SCAN, from cells of slightly less and more volume with the shape and atoms relaxed, at 0 K", "program": "dft", "known_error": "In our tests of r²SCAN on three strongly magnetic metals, the net moment's fall with pressure was within 12% of the measured one in two of them, but three times too small in YFe₂, and in 29 crystals whose d ln m/d ln V was 1 or more, another meta-GGA found no magnetic order in half, and typically differed by a factor of two in the rest."}, "notes": ["The values leave out spin–orbit coupling.", "The remaining notes are on the crystal's structure and ground state.", "r²SCAN puts the magnetic metals Cr, Fe and Co too low in energy beside many of their compounds, so one that has been made can seem unstable, most of all where that element is among its competing phases.", "r²SCAN can give a metal moments that are too large, or that the real one lacks, and can choose the wrong order."], "caution": "Some of these results are doubtful; see the notes after them.", "values": {"log_moment_slope_with_log_volume": 0.35, "hydrostatic_bulk_modulus_GPa": 35.0}, "structure": {"cell": {"a": 9.454, "c": 6.814}, "sites": [["Ca", "4d", "1/3", "2/3", 0], ["Ca", "6g", 0.2782, 0, 0.25], ["Fe", "2b", 0, 0, 0], ["Pb", "6g", 0.625, 0, 0.25]], "relaxed_in": "r²SCAN", "starting_structure": "a calculated one from the Materials Project"}, "ground_state": {"method": "r²SCAN", "program": "dft", "energy_above_hull_meV_per_atom": 245, "magnetic_order": "antiferromagnetic"}, "notes_on_the_results": {"notes": ["With 2% less and more volume (steps of 0.02 in ln V), and the shape and atoms relaxed, in the same magnetic order, the pressure changes by +0.73 and −0.67 GPa, which is a bulk modulus of 35.0 GPa. Each 1% of volume changes a by 0.29% and c by 0.41%.", "The integral of the spin density's size, which is 0.48 μB per atom, changes by −0.73% when squeezed and by +0.69% when stretched, so d ln m/d ln V is 0.35.", "Its elastic constants didn't settle whether the structure is mechanically stable, and these results are for it with its symmetry kept.", "The remaining notes are on the crystal's structure and ground state.", "In its magnetic order, a distortion shifts atoms by up to 0.01 Å, which is averaged out in the structure that is given."]}, "run_times": {"this_property": ["r²SCAN relaxation in a fixed cell, 6 runs (36 atoms, 108 k-points, spin-polarised): from 1.9 min (1 step) to 6.5 min (4 steps) on 16 vCPUs, summing to 20 min."]}}